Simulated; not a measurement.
{"material": "amorphous Si₇₂P₂₈ oxide", "family": "silicate glasses and oxynitrides", "design": {"base": "Si", "second": "P", "second_percent": 28, "third": null, "third_percent": 0, "fourth": null, "fourth_percent": 0, "nitrogen": 0}, "nominal_atomic_percent": {"O": 68.15, "P": 8.92, "Si": 22.93}, "method": "One cell of this glass, which learned potentials quenched from the melt and DFT then relaxed. One cell's values scatter about the glass's. Springs kept the hot anions from pairing. So fast a quench leaves more disorder than a real glass has, and the composition may really crystallise or unmix. VASP then calculated the cells in r²SCAN+rVV10 at one k-point, without spin. A cell counts as relaxed if no force is over 0.15 eV/Å. A learned potential proposes how the ions follow a strain or a field, and directions in which it slides are pinned. That can leave one cell's modulus a fifth too high. The moduli are Voigt's averages, an upper bound. Neighbours are counted within 1.32 times the cation's usual distance to its three nearest anions, and their means are over the cations. The mean bond length averages each kind of bond's median. The formation energy is from the elements' crystals and molecules, whose runs had their own cutoff and k-meshes, with no correction. The electrons' responses are plain r²SCAN's. The spectrum is of independent electrons on a finer mesh, with the empty bands raised by HSE06's shift. Tauc's line is fitted where α is 30,000 to 200,000 per cm, and no gap is given where it ends well below the cells' lowest transitions. The index is at 633 nm, from ε∞ in a finite field, with that spectrum's dispersion.", "check_against_measurements": {"summary": "Against measurements on dense films and bulk glasses of oxides and oxynitrides, this method's mean error, and its root-mean-square error in a change, were: density 1% low and 5% (45 cases); Young's modulus 18% low and 21% (29 cases); index 1% high and 3% (34 cases); dielectric constant κ 3% low and 37% (76 cases); Tauc gap 13% low and 23% (31 cases, and 1 with no value). Over amorphous materials of all sorts, they were 1% high and 2% for 50 bond lengths, and 1% high and 13% for 53 coordination numbers. No formation energy or thermal conductivity was compared.", "properties": {"density": {"bar": "met", "least_change_taken_as_resolved": "12%"}, "Young's modulus": {"bar": "missed, with an error in a change of 21% (23% among films), against a bar of 11% and 64% for predicting no change", "least_change_taken_as_resolved": "26%"}, "refractive index": {"bar": "missed, with an error in a change of 4.1% among films, against a bar of 3.5% and 19% for predicting no change", "least_change_taken_as_resolved": "7%"}, "dielectric constant κ": {"bar": "missed, with an error in a change of 37% (45% among films), against a bar of 15% and 90% for predicting no change", "least_change_taken_as_resolved": "57%"}, "Tauc gap": {"bar": "missed, with an error in a change of 23%, against a bar of 9% and 39% for predicting no change", "least_change_taken_as_resolved": "26%"}, "mean bond length": {"bar": "missed, with an error in a change of 2.7% among films, against a bar of 2% and 22% for predicting no change", "least_change_taken_as_resolved": "4%"}, "mean coordination number": {"bar": "missed, with an error in a change of 13% (15% among films), against a bar of 10% and 69% for predicting no change", "least_change_taken_as_resolved": "17%"}}}, "atoms_in_the_cell": {"O": 66, "P": 8, "Si": 23}, "density_g_per_cm3": 2.403, "youngs_modulus_gpa": 64.14, "mean_coordination": 4.032, "mean_bond_length_angstrom": 1.602, "formation_energy_ev_per_atom": -2.765, "static_dielectric_constant": 4.214, "refractive_index": 1.498, "tauc_gap_ev": 7.81, "bulk_modulus_gpa": 40.281, "shear_modulus_gpa": 25.976, "electronic_dielectric_constant": 2.22, "hse06_gap_between_levels_at_gamma_ev": 6.632, "failures": [], "structure_from_the_learned_potential": {"cubic_cell_side_angstrom": 11.067, "positions_angstrom": {"O": [[8.153, 6.499, 8.4], [2.912, 3.736, 3.203], [3.922, 2.928, 5.471], [3.208, 2.625, 0.806], [5.708, 7.159, 5.656], [0.157, 6.55, 5.718], [8.24, 7.597, 1.419], [7.387, 2.664, 2.679], [8.405, 10.023, 0.302], [4.101, 5.352, 9.847], [5.336, 9.639, 4.704], [8.471, 0.044, 7.322], [0.809, 3.636, 1.565], [1.245, 0.205, 8.873], [10.232, 8.854, 4.971], [9.065, 0.815, 1.746], [2.745, 5.175, 1.014], [0.303, 3.738, 5.459], [9.335, 3.215, 0.953], [7.411, 5.214, 2.165], [5.142, 2.286, 10.314], [9.983, 9.283, 2.683], [7.69, 9.74, 2.902], [6.371, 4.871, 8.921], [5.13, 1.104, 1.529], [3.659, 8.778, 1.853], [10.689, 5.011, 7.717], [4.041, 0.259, 5.976], [6.006, 10.082, 6.981], [5.447, 3.655, 1.204], [8.699, 4.05, 8.95], [2.826, 9.157, 8.423], [1.085, 8.724, 6.788], [10.998, 2.482, 8.343], [4.915, 6.655, 0.931], [9.859, 2.752, 3.457], [4.788, 2.022, 7.764], [1.036, 8.634, 1.644], [9.669, 7.869, 9.918], [5.494, 4.199, 3.749], [7.815, 8.452, 4.89], [3.878, 0.209, 9.356], [9.676, 8.057, 7.361], [2.646, 7.434, 10.924], [1.884, 6.773, 8.271], [5.751, 7.652, 3.158], [6.39, 0.884, 5.273], [0.976, 10.84, 2.956], [7.893, 5.619, 10.745], [6.121, 9.007, 0.927], [3.333, 7.76, 6.453], [9.041, 10.976, 4.711], [2.317, 9.997, 10.907], [4.561, 5.54, 7.41], [10.83, 10.52, 0.722], [2.183, 1.781, 7.063], [10.951, 4.315, 10.263], [9.133, 2.195, 5.931], [9.239, 4.747, 5.385], [6.509, 0.359, 9.094], [7.756, 8.995, 8.635], [5.499, 7.311, 9.014], [10.93, 0.488, 6.624], [9.484, 0.941, 10.248], [3.653, 5.52, 5.015], [9.981, 5.621, 1.317]], "P": [[5.519, 10.848, 5.665], [7.831, 5.266, 9.277], [9.443, 0.115, 0.378], [4.758, 2.286, 0.769], [2.24, 8.001, 7.567], [8.908, 7.95, 8.683], [5.102, 5.926, 8.805], [0.22, 9.889, 2.154]], "Si": [[2.52, 10.441, 9.388], [10.593, 4.207, 0.77], [10.804, 8.049, 6.163], [3.992, 4.071, 4.355], [7.653, 9.12, 1.433], [2.427, 8.728, 0.807], [8.419, 6.047, 1.214], [8.894, 2.338, 2.237], [10.409, 3.883, 8.819], [2.409, 3.765, 1.682], [5.103, 8.062, 1.74], [9.378, 0.603, 6.11], [6.248, 8.259, 4.574], [9.842, 3.259, 4.972], [3.6, 6.173, 0.13], [0.791, 1.241, 7.709], [10.697, 5.101, 6.105], [7.218, 10.437, 8.024], [8.932, 9.466, 4.067], [6.446, 3.951, 2.484], [3.714, 1.777, 6.559], [5.111, 1.184, 9.111], [4.314, 6.514, 6.088]]}}, "structure_relaxed_by_dft": {"cubic_cell_side_angstrom": 11.045, "positions_angstrom": {"O": [[8.143, 6.487, 8.386], [2.911, 3.721, 3.193], [3.914, 2.92, 5.454], [3.207, 2.577, 0.81], [5.719, 7.134, 5.657], [0.156, 6.561, 5.696], [8.226, 7.59, 1.411], [7.355, 2.646, 2.675], [8.37, 10.017, 0.284], [4.082, 5.324, 9.825], [5.317, 9.6, 4.702], [8.459, 0.011, 7.287], [0.796, 3.574, 1.561], [1.238, 0.194, 8.863], [10.222, 8.881, 4.967], [9.059, 0.811, 1.727], [2.712, 5.127, 0.993], [0.297, 3.748, 5.446], [9.298, 3.209, 0.946], [7.396, 5.203, 2.161], [5.132, 2.304, 10.282], [9.96, 9.276, 2.667], [7.666, 9.74, 2.881], [6.362, 4.864, 8.928], [5.159, 1.072, 1.477], [3.649, 8.73, 1.872], [10.672, 5.024, 7.704], [4.03, 0.251, 5.965], [5.982, 10.052, 6.973], [5.418, 3.638, 1.213], [8.686, 4.044, 8.924], [2.829, 9.133, 8.424], [1.096, 8.72, 6.786], [10.99, 2.485, 8.338], [4.896, 6.607, 0.941], [9.822, 2.752, 3.456], [4.799, 2.025, 7.733], [1.036, 8.637, 1.656], [9.657, 7.856, 9.898], [5.484, 4.208, 3.752], [7.812, 8.452, 4.869], [3.876, 0.223, 9.322], [9.661, 8.046, 7.348], [2.632, 7.409, 10.912], [1.882, 6.76, 8.255], [5.753, 7.619, 3.152], [6.378, 0.856, 5.257], [0.934, 10.872, 2.918], [7.91, 5.609, 10.726], [6.095, 8.969, 0.907], [3.34, 7.749, 6.457], [9.031, 10.993, 4.674], [2.34, 9.985, 10.902], [4.565, 5.527, 7.405], [10.793, 10.481, 0.689], [2.185, 1.781, 7.062], [10.925, 4.325, 10.251], [9.105, 2.211, 5.944], [9.205, 4.76, 5.376], [6.512, 0.366, 9.074], [7.738, 8.964, 8.614], [5.477, 7.291, 9.027], [10.91, 0.497, 6.607], [9.457, 0.939, 10.204], [3.635, 5.518, 5.009], [9.974, 5.605, 1.349]], "P": [[5.5, 10.809, 5.657], [7.823, 5.257, 9.265], [9.414, 0.117, 0.356], [4.759, 2.267, 0.757], [2.244, 7.989, 7.561], [8.896, 7.931, 8.666], [5.093, 5.906, 8.804], [0.208, 9.889, 2.131]], "Si": [[2.526, 10.424, 9.378], [10.571, 4.191, 0.779], [10.788, 8.06, 6.151], [3.981, 4.069, 4.348], [7.626, 9.107, 1.417], [2.426, 8.707, 0.815], [8.413, 6.039, 1.223], [8.863, 2.328, 2.233], [10.396, 3.888, 8.802], [2.397, 3.718, 1.675], [5.095, 8.019, 1.738], [9.358, 0.615, 6.091], [6.245, 8.23, 4.567], [9.81, 3.268, 4.969], [3.578, 6.136, 0.133], [0.791, 1.24, 7.701], [10.669, 5.114, 6.091], [7.204, 10.405, 8.008], [8.917, 9.477, 4.045], [6.427, 3.945, 2.483], [3.709, 1.774, 6.544], [5.115, 1.195, 9.087], [4.315, 6.5, 6.085]]}}, "run_times": ["melt and quench on the learned potential PET-MAD-S 1.6 (with VASP's single points, to correct its pressure), 6 runs (97 to 104 atoms): 3,441 to 8,738 s each on 4 vCPUs (AMD EPYC, Intel Xeon).", "r²SCAN+rVV10 relaxation in VASP, 6 runs (97 to 104 atoms): 290 to 1,671 s each on 16 vCPUs (AMD EPYC).", "r²SCAN response to a field in VASP, 4 runs (97 to 104 atoms): 707 to 1,726 s each on 16 vCPUs (AMD EPYC, Intel Xeon).", "r²SCAN+rVV10 force constants in VASP, 4 runs (97 to 104 atoms): 410 to 688 s each on 16 vCPUs (AMD EPYC, Intel Xeon).", "r²SCAN+rVV10 elastic constants in VASP, 5 runs (97 to 104 atoms): 600 to 1,339 s each on 16 vCPUs (AMD EPYC, Intel Xeon).", "HSE06 levels in VASP, 4 runs (97 to 104 atoms): 112 to 207 s each on 16 vCPUs (AMD EPYC, Intel Xeon).", "r²SCAN optical spectrum in VASP, 4 runs (97 to 104 atoms): 394 to 848 s each on 16 vCPUs (AMD EPYC, Intel Xeon).", "r²SCAN response to a field in VASP (again, by damped steps, as the Born charges had missed their sum rule) (104 atoms): 2,429 s on 16 vCPUs (AMD EPYC).", "r²SCAN+rVV10 elastic constants in VASP, with no result: 1,233 s on 16 vCPUs (AMD EPYC)."]}